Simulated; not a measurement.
{"fragment": "H", "formula": "H", "covered_by": "SiCl*, 6 in the cell, or 5.4 a nm²", "face": "CoSi₂(111)", "about": "Part of a network of reactions for the thermal atomic layer deposition of CoSi2 on itself. The slab was cut from the crystal at rev-vdW-DF2's lattice (a = 5.349 Å), and is 10.7 Å thick, with its lowest 50% of atoms held and Si outermost. In rev-vdW-DF2 it had the lowest surface energy of 18 endings of 9 low-index faces that aren't polar, each in its smallest cell, at chemical potentials midway between those of the film's equilibria with its two neighbouring solids. In rev-vdW-DF2's tests of this slab with Cl, CO and an adatom, a finer k-mesh than the energies' moved an energy of adsorption by up to 0.02 eV (1.6%), a wider cell (where the site was the same) by 0.01 eV (1.2%), and more held layers by 0.09 eV (7.5%), where the percentages are of those energies' mean size.", "method": "Plane-wave PAW DFT in our DFT code. rev-vdW-DF2 made the structures and vibrations, from starts that learned potentials proposed, and r²SCAN+rVV10, optB88-vdW and RPBE are single points on those structures. optB88-vdW is close kin to rev-vdW-DF2, so their agreement shows little. RPBE has no dispersion, so it binds large fragments too weakly, to the slab and to each other. A star marks what is adsorbed. Energies are electronic, with no zero-point energy unless they say so. PET-MAD ran with D3 dispersion. The slab is Co36Si72, with its lowest 54 atoms held, in a cell of 1.12 nm² by 27.5 Å, with a dipole correction. Its k-mesh is 2×2 shifted for structures and 3×3 shifted for energies, which are extrapolated from a Gaussian smearing of 0.2 eV. Each energy had a search for lower electronic states. rev-vdW-DF2's also tested for a magnet, and the other methods have spin only where it found one. In a bond or a structure the slab's atoms are marked (s) and the layer's (l), and z is from the slab's highest atom under the layer alone. Atoms count as bonded within 1.22 times the sum of their covalent radii plus 0.1 Å, and hollows of different stacking aren't told apart. Wavenumbers are with the slab held still, so by the reduced mass the stretch of a bond to one of its atoms is too low, by up to about half where that atom is much the lighter. The layer is held still too, so the stretch of a heavy atom's bond to one of its light atoms can be several times too low. The layer's copies are spectators, and whatever the equation names is added to them. Every structure has that same count, which stay whole on the slab but are arranged anew, and its energy is taken against the layer alone, as its own search arranged it, which needn't be the lowest way. What is added can squeeze the spectators into the rest of a small cell, which can cost more than on a wide face at this coverage. Only a metal atom that is added, bare or in a complex, may bond to spectators, and not if one of its ligands is their like. Any other bond to one counts as another species, and so as another step. Whether such a layer would form, or last at a process's temperature, isn't tested here.", "the_layer_alone_in_rev-vdW-DF2": {"copies_by_their_bonds": {"Si to 1 Co and 2 Si": 6}, "contacts_of_bonding_length_between_copies": {"Si–Si": 6}}, "known_errors": ["Against 9 binding energies of H, O and small molecules on Ru, Rh and Ir, derived from measurements, the mean absolute error was 0.33 eV (29% of the mean size) in rev-vdW-DF2, 0.49 (43%) in r²SCAN+rVV10, 0.33 (29%) in optB88-vdW and 0.29 (25%) in RPBE. In rev-vdW-DF2, all of them were too strong. RPBE's error is mostly that of NH₃ and two alkanes, which it binds too weakly or not at all. In rev-vdW-DF2, 7 differences between them of over 0.2 eV (0.61 on average) were 25% off, and 100% had the right sign. So rev-vdW-DF2 missed our pass mark (0.2 eV and 25%, with differences under 50% off and 85% right in sign). Trends between faces are barely tested. No measured case had a halogen, a precursor or a large ligand, or was on Mo or a compound.", "That check is of clean faces. Among spectators only two values were checked, water's binding among O on Ru and CO's barrier to burning among O on Rh (with 0.44 of a layer, against the measured 0.5), and the mean absolute error was 0.18 eV (20% of the mean size) in rev-vdW-DF2, 0.33 (37%) in r²SCAN+rVV10, 0.18 (21%) in optB88-vdW and 0.27 (30%) in RPBE. These are too few for a pass.", "A lower arrangement may exist. A fragment that is no step's reactant has seldom had such a start.", "Of 161 random states and tops on covered faces, a search twice as long from another seed found one lower by over 0.1 eV for 29 (18%), by 1.12 eV at most, and only a higher one for 25. It found one for 1 of the 2 that had none.", "In 14 random cases with no spin in the narrower cells, VASP's r²SCAN+rVV10 gave the saddles' heights over their two ends within 0.008 eV of this program's on average (1.0% of their mean size), and 0.04 eV at worst."], "search": "The learned potential PET-MAD relaxed 56 starts, and then 32 changes to the lowest. Some were set aside, as a spectator broke up (1 start). Another learned potential relaxed the lowest again. DFT relaxed 2 of the proposed structures.", "reaction": "0.5 H2(g) → H*", "its_energy_eV": {"covered": {"rev-vdW-DF2": -0.17, "r²SCAN+rVV10": -0.35, "optB88-vdW": -0.12, "RPBE": -0.08, "range": "0.27 eV, 150% of their mean size (0.23 eV without RPBE)", "signs": "agree"}, "clean": {"rev-vdW-DF2": -0.35, "r²SCAN+rVV10": -0.5, "optB88-vdW": -0.31, "RPBE": -0.27}}, "rise_from_the_clean_face_eV": {"rev-vdW-DF2": 0.18, "r²SCAN+rVV10": 0.15, "optB88-vdW": 0.19, "RPBE": 0.19, "range": "0.04 eV, 23% of their mean size (0.04 eV without RPBE)", "signs": "agree"}, "in_rev-vdW-DF2": {"bonded": "H to 1 Co and 1 Si", "bonded_on_the_clean_face": "H to 1 Co and 1 Si", "bonds_to_the_slab_Å": {"H1–Co(s)": [1.61], "H1–Si(s)": [1.72]}, "bader_charge_e": -0.41, "work_function_eV": {"the_layer_alone": 4.97, "with_it": 4.92}, "wavenumbers_cm-1": "486 911 1501", "to_the_nearest_spectators_Å": ["H1–Si(l) 3.91", "H1–Si(l) 4.16", "H1–Si(l) 4.54"], "structure_Å": "H1 0.00 0.00 0.84; Co(s) -0.68 0.35 -0.58; Si(s) 1.26 -0.73 -0.07; Si(l) 1.21 -3.66 1.48; Si(l) -3.22 -2.56 1.48; Si(l) -4.48 -0.39 1.47"}, "run_times": ["a search for a fragment's layers with the learned potential PET-MAD (144 atoms): 2,757 s on 16 vCPUs (AMD EPYC).", "anneals by molecular dynamics, and relaxations with a learned potential, and not DFT (120 atoms): 123 s on one shared H100.", "relaxations with a learned potential, and not DFT, 2 runs (120 to 121 atoms): 1 s each on one shared H100.", "rev-vdW-DF2 relaxation of a slab in our DFT code, 5 runs (120 to 121 atoms): 65 to 147 s each on 16 vCPUs (AMD EPYC, Intel Xeon).", "rev-vdW-DF2 single point on a slab in our DFT code, with a search for lower electronic states, 3 runs (120 to 121 atoms): 75 to 396 s each on 16 vCPUs (AMD EPYC, Intel Xeon).", "a search for a fragment's poses with the learned potential PET-MAD (109 atoms): 80 s on 16 vCPUs (Intel Xeon).", "a search for a fragment's poses among spectators with the learned potential PET-MAD (121 atoms): 300 s on 16 vCPUs (Intel Xeon).", "r²SCAN+rVV10 single point on a slab in our DFT code, with a search for lower electronic states, 2 runs (120 to 121 atoms): 157 to 165 s each on 16 vCPUs (AMD EPYC).", "optB88-vdW single point on a slab in our DFT code, with a search for lower electronic states, 2 runs (120 to 121 atoms): 83 to 178 s each on 16 vCPUs (AMD EPYC, Intel Xeon).", "RPBE single point on a slab in our DFT code, with a search for lower electronic states, 2 runs (120 to 121 atoms): 50 to 60 s each on 16 vCPUs (AMD EPYC).", "rev-vdW-DF2 force constants of an adsorbate by finite differences in our DFT code (121 atoms): 109 s on 16 vCPUs (AMD EPYC)."]}